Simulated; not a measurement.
{"defect": "interstitial C", "place": "1.1 Å into the amorphous Al₂O₃ from interface 1, the Si face, (0001), of 4H-SiC under Al₂O₃", "stack": "Al₂O₃ on 4H-SiC(0001)", "series": ["interstitial C in a stack of Al₂O₃ on 4H-SiC(0001), by its depth at interface 1, the Si face, (0001), of 4H-SiC under Al₂O₃"], "model": "The clean cell has 285 atoms and is 11.1 × 11.1 Å in the plane. It repeats 12 Å of 4H-SiC and 12 Å of amorphous Al₂O₃, with no vacuum. The cell is a periodic stack of 12 Å of 4H-SiC(0001), at its own r²SCAN lattice in the plane, and 12 Å of amorphous Al₂O₃, of about 3.1 g/cm³. The channel's two faces have 13 Si–O, 7 C–Al, 6 C–O, 2 C–H and 2 Si–H bonds. The film has just enough oxygen to close every shell. The learned potentials NEP89 and PET-MAD melted the film and cooled it over about 90 ps, with restraints that kept the faces' chosen bonds, the layers and a small dipole, and kept it from crystallising. It was chosen from several such quenches for a clean gap and a weak field in the channel, in r²SCAN. r²SCAN made and undid 12 defects in it, to let it settle, and relaxed its atoms and its period. A real interface has many local structures, and this is only one model. The disorder of so small a cell leaves a built-in field of about 0.9 V/nm in the film, in HSE06, which shifts its levels with depth.", "method": "Plane-wave PAW DFT in our DFT code, with waves that fade out about a cutoff of 510 eV and end at 561, the one k-point (¼, ¼, ¼) and 0.01 eV of Gaussian smearing. The meta-GGA r²SCAN and the screened hybrid HSE06 each relaxed all the atoms, at a fixed lattice. The learned potential PET-MAD, which knows no charge, relaxed 166 starts near this site and proposed 32 forms. Rough neutral single points, and then the relaxed states' orbitals, suggested which charges could be stable with the Fermi level between about -1.6 and 3.7 eV on HSE06's scale below. No charge past ±4 was tried, nor past ±2 in a cell that differs from the clean one only by an O atom or an added H. r²SCAN relaxed the likeliest forms, and some that were built by rule, with the charge +2, +1, 0, −1 or −2. In each charge that it held, it also relaxed any new form among the lowest two that another learned potential found from those forms and 32 or more distortions. That search had two rounds, whose starts and forms are counted together, repeats included. The second had more and other distortions, and handed up to twice as many forms to r²SCAN. HSE06 relaxed the lowest of them and further starts, with the charge +2, +1, 0, −1 or −2. Each charge's lowest state was then solved again, in every functional, with a free spin and a search for lower electronic states. A charge counts only if it stays at the defect. Its periodic images are removed by this study's own solution of Komsa and Pasquarello's model, with a Gaussian charge and a fitted dipole between layers of calculated permittivity, lined up at the far atoms. As a check, HSE06 relaxed each state again in a cell of twice the area, without that search. A layer's band edges are calculated apart, in the same functional on a k-mesh, and lined up by the potential at its inner atoms. They are the bulk material's, and lack a thin layer's confinement, though a monolayer's are those of the lone sheet. A crystal's have r²SCAN's shift from spin–orbit coupling, which nothing else has, and a glass's lie in the tails of its bands. No energy has vibrations or temperature.", "known_errors": "Against 10 measured levels of dangling bonds at Si and SiC under SiO₂, HSE06 was 0.58 eV off on average (28% of the gap). That failed our check, as it did no better between like cases than predicting no change. On Si its +1/0 levels were on average 0.31 eV too low (28%), and its 0/−1 levels 0.13 eV too high (12%). On SiC those of a C adatom over a second-layer C, which may not be the measured centre, were 2.01 eV too high (62%). On the hollow site, which was tried afterwards, its +1/0 level was 0.43 eV too low (13%), and its 0/−1 level 0.92 eV too high (28%). Against 46 measured levels of main-group defects in bulk crystals, placed in the middle of such stacks' channels, HSE06 gave a value for 43, and was 0.13 eV off on average (7% of the gap). That missed our marks, but beat predicting no change between like cases. Against 24 measured levels of transition metals placed likewise, HSE06 was 0.18 eV off on average (13% of the gap). That passed our check. Against 9 measured levels in insulators, which are less surely assigned, HSE06 gave a value for 7, and was 0.54 eV off on average (8% of the insulator's calculated gap), mostly too low. That missed our marks, but beat predicting no change between like cases. Against 36 measured valence offsets at insulators, HSE06 was 0.73 eV off on average (36% of their size), mostly too low. That missed our marks, but beat predicting no change between like cases. HSE06's isotropic hyperfine couplings were a median of 22% from 9 measured ones. That missed our marks, but beat predicting no change between like cases. This stack's HSE06 barrier for holes from 4H-SiC into amorphous Al₂O₃, at its (0001) face, is 0.25 eV (14%) under one laboratory's measurement. This stack's HSE06 barrier for electrons from 4H-SiC into amorphous Al₂O₃, at its (0001) face, is 0.89 eV (57%) under one laboratory's measurement. A 4×4 k-mesh moved r²SCAN's formation energies of seven defects by up to 0.03 eV (about 1%) in a stack on Si that is 12 Å wide, and a Si vacancy's by 0.18 eV (about 5%) in one of 11 Å. The search for forms had one round unless the method says two, and it can miss a lower one, above all in a glass. After one round, a harder search put some charge over 0.1 eV lower in r²SCAN in 18 of 70 random defects, by 0.55 eV on average (19% of those formation energies) and up to 1.3. After two, a third round did so in 8 of 50 others, by 0.47 eV on average (23% of those formation energies) and up to 1.0. A state with fewer than two unpaired electrons had our DFT code's light search for lower electronic states, and its standard one lowered none of 180 such states. In 139 defects, VASP's r²SCAN levels on the same structures differed by 0.02 eV on average (0.8% of the first layer's HSE06 gap).", "notes": ["In HSE06 these atoms have left their sites in the clean stack, by up to 2.2 Å: in charge +1 and 0, O162; in charge −2, Al197 and O211. The energies and levels of such a charge include that rearrangement.", "In HSE06's charge −2 the added atom has pushed one of the stack's own over 2 Å away. The place given is the added atom's, and the trap may lie several Å from it.", "In a cell of twice the area, charge −2 relaxed to other bonds, which is part of its change there.", "The defect may have further levels in its own layer's wider gap, since a charge whose orbital lies in the bands of 4H-SiC can't be kept on it here.", "In charge −1 it lies 2.9 Å into the amorphous Al₂O₃ from interface 1, the Si face, (0001), of 4H-SiC under Al₂O₃.", "In charge −2 it lies 3.5 Å into the amorphous Al₂O₃ from interface 1, the Si face, (0001), of 4H-SiC under Al₂O₃."], "conventions": "Edges, levels and orbitals count from each functional's own valence edge of 4H-SiC, where that layer comes nearest to the defect. A formation energy has the Fermi level there, and exchanges atoms with graphite. A solid element has its r²SCAN structure, a dense k-mesh, and no spin unless it's Cr, Mn, Fe, Co or Ni. Atoms keep their numbers in the clean stack. The near atoms' places count from the defect's centre, with z across the layers. Each is at its periodic image nearest that, so a bond may cross the cell's edge. An IAO charge is an atom's charge in our DFT code's intrinsic atomic orbitals. A distortion includes any shift of whole layers against each other, which so small a cell can exaggerate.", "band_edges_eV": {"HSE06": {"4H-SiC": {"valence": 0.0, "conduction": 3.13}, "amorphous Al₂O₃": {"valence": -1.71, "conduction": 3.73}}, "HISS": {"4H-SiC": {"valence": 0.0, "conduction": 3.67}, "amorphous Al₂O₃": {"valence": -2.03, "conduction": 4.48}}, "TASK": {"4H-SiC": {"valence": 0.0, "conduction": 2.96}, "amorphous Al₂O₃": {"valence": -1.49, "conduction": 4.63}}, "r²SCAN": {"4H-SiC": {"valence": 0.0, "conduction": 2.6}, "amorphous Al₂O₃": {"valence": -1.31, "conduction": 3.06}}, "G₀W₀ from HSE06, in the bulk crystal, on HSE06's scale, with no like correction to the defect's levels": {"known_error": "G₀W₀'s edges aren't shown to be better than the hybrids'. It has no vertex terms or vibrations, its gap of Si is 1.41 eV, or 26% over the 1.12 measured at room temperature, and a start from r²SCAN made seven crystals' gaps 6 to 15% narrower.", "4H-SiC": {"valence": -0.68, "conduction": 3.01}}}, "lowest held charges as the Fermi level rises through the gap of 4H-SiC": {"HSE06": ["+2", "+1", "0", "−2"], "HISS": ["+2", "+1", "0", "−2"], "r²SCAN": ["+2", "+1", "0", "−2"]}, "charge_transition_levels": [{"charges": "+2/+1", "eV": {"HSE06": 1.34, "HISS": 1.72, "TASK": 0.29, "r²SCAN": 0.68}, "against 4H-SiC": {"in the gap": ["HSE06", "HISS", "TASK", "r²SCAN"]}, "in_HSE06": {"both_charges_can_be_the_lowest": true, "mass_weighted_distortion_angstrom_root_u": 9.7, "note": "The two charges differ in their bonds, so the distortion and any relaxation energy include that rebonding, which may have a barrier.", "from the edges of 4H-SiC, eV": {"over_valence": 1.34, "under_conduction": 1.79}, "from the edges of amorphous Al₂O₃, eV": {"over_valence": 3.05, "under_conduction": 2.38}, "at the fixed atoms of charge +1": {"vertical_level_eV": -0.2}, "eV in a cell of twice the area": 1.3}}, {"charges": "+1/0", "eV": {"HSE06": 1.58, "HISS": 1.74, "TASK": 1.74, "r²SCAN": 1.26}, "against 4H-SiC": {"in the gap": ["HSE06", "HISS", "TASK", "r²SCAN"]}, "in_HSE06": {"both_charges_can_be_the_lowest": true, "mass_weighted_distortion_angstrom_root_u": 7.4, "note": "The two charges differ in their bonds, so the distortion and any relaxation energy include that rebonding, which may have a barrier.", "from the edges of 4H-SiC, eV": {"over_valence": 1.58, "under_conduction": 1.56}, "from the edges of amorphous Al₂O₃, eV": {"over_valence": 3.29, "under_conduction": 2.15}, "at the fixed atoms of charge +1": {"vertical_level_eV": 3.03, "relaxation_energy_eV": 1.46}, "at the fixed atoms of charge 0": {"vertical_level_eV": -0.19, "relaxation_energy_eV": 1.77}, "eV in a cell of twice the area": 1.56}}, {"charges": "0/−1", "eV": {"HSE06": 2.66, "HISS": 2.9, "TASK": 2.59, "r²SCAN": 2.21}, "against 4H-SiC": {"in the gap": ["HSE06", "HISS", "TASK", "r²SCAN"]}, "in_HSE06": {"both_charges_can_be_the_lowest": false, "mass_weighted_distortion_angstrom_root_u": 18.4, "note": "The two charges differ in their bonds, so the distortion and any relaxation energy include that rebonding, which may have a barrier.", "from the edges of 4H-SiC, eV": {"over_valence": 2.66, "under_conduction": 0.48}, "from the edges of amorphous Al₂O₃, eV": {"over_valence": 4.37, "under_conduction": 1.07}, "at the fixed atoms of charge 0": {"vertical_level_eV": 3.48}, "at the fixed atoms of charge −1": {"relaxation_energy_eV": 1.95}, "eV in a cell of twice the area": 2.51}}, {"charges": "0/−2", "eV": {"HSE06": 2.22, "HISS": 2.48}, "against 4H-SiC": {"in the gap": ["HSE06", "HISS", "TASK", "r²SCAN"]}, "in_HSE06": {"both_charges_can_be_the_lowest": true, "mass_weighted_distortion_angstrom_root_u": 19.8, "note": "The two charges differ in their bonds, so the distortion and any relaxation energy include that rebonding, which may have a barrier.", "from the edges of 4H-SiC, eV": {"over_valence": 2.22, "under_conduction": 0.92}, "from the edges of amorphous Al₂O₃, eV": {"over_valence": 3.93, "under_conduction": 1.51}}}, {"charges": "−1/−2", "eV": {"HISS": 2.07}, "against 4H-SiC": {"in the gap": ["HSE06", "HISS", "TASK", "r²SCAN"]}, "in_HSE06": {"both_charges_can_be_the_lowest": false, "mass_weighted_distortion_angstrom_root_u": 22.5, "note": "The two charges differ in their bonds, so the distortion and any relaxation energy include that rebonding, which may have a barrier.", "from the edges of 4H-SiC, eV": {"under_conduction": 1.35}, "from the edges of amorphous Al₂O₃, eV": {"over_valence": 3.49, "under_conduction": 1.94}, "at the fixed atoms of charge −2": {"vertical_level_eV": 0.02, "relaxation_energy_eV": 1.76}, "eV in a cell of twice the area": 1.95}}], "U = E(q+1) + E(q−1) − 2E(q), in eV, by q": {"+1": {"HSE06": 0.23, "HISS": 0.02, "TASK": 1.44, "r²SCAN": 0.58}, "0": {"HSE06": 1.08, "HISS": 1.16, "TASK": 0.85, "r²SCAN": 0.95}, "−1": {"HISS": -0.83}}, "charge_states": [{"charge": "+2", "formation_energy_eV": {"HSE06": 1.27, "HISS": 0.77, "r²SCAN": 2.29}, "in_HSE06": {"net_spin_moment_mu_B": 0, "atoms": [{"atom": "C286", "bonds_angstrom": {"O162": 1.28, "O205": 1.297, "Al175": 2.042}, "bond_angles_degrees": [114.1, 116.0, 129.9], "iao_charge": 0.31}, {"atom": "O162", "bonds_angstrom": {"C286": 1.28, "Si147": 1.741}, "bond_angles_degrees": [132.3], "iao_charge": -0.47, "iao_charge_in_the_clean_stack": -0.92}, {"atom": "Al175", "bonds_angstrom": {"O161": 1.798, "O181": 1.873, "O215": 1.883, "O164": 1.967, "C286": 2.042}, "iao_charge": 1.2, "iao_charge_in_the_clean_stack": 1.33}, {"atom": "O205", "bonds_angstrom": {"C286": 1.297, "Al265": 1.916}, "bond_angles_degrees": [117.3], "iao_charge": -0.5, "iao_charge_in_the_clean_stack": -0.92}, {"atom": "O181", "bonds_angstrom": {"Al177": 1.816, "Al175": 1.873, "Al201": 1.933}, "bond_angles_degrees": [94.3, 124.2, 140.7], "iao_charge": -0.87, "iao_charge_in_the_clean_stack": -0.9}, {"atom": "Al269", "bonds_angstrom": {"O202": 1.768, "O215": 1.778, "O230": 1.835, "O275": 1.871}, "bond_angles_degrees": [97.3, 98.8, 102.3, 118.8, 119.6, 120.0], "iao_charge": 1.34, "iao_charge_in_the_clean_stack": 1.32}, {"atom": "Al217", "bonds_angstrom": {"O155": 1.814, "O191": 1.828, "O223": 1.832, "O164": 1.929, "O165": 1.955}, "iao_charge": 1.29, "iao_charge_in_the_clean_stack": 1.27}], "new_bonds_angstrom": {"O162–C286": 1.28, "Al175–C286": 2.04, "O205–C286": 1.3}, "broken_bonds_angstrom": {"O162–Al175": 3.03, "Al175–O205": 2.83, "O181–Al269": 2.47, "O205–Al217": 3.24}, "largest_move_of_a_host_atom_angstrom": {"within 5 Å": 1.2, "beyond": 0.19}, "localised_orbitals": [{"eV": 3.43, "spin": "both", "filling": 0.0, "share_on_the_near_atoms": 0.47, "largest_shares": {"C286": 0.24, "O205": 0.07, "O162": 0.06}}], "included_correction_for_periodic_images_eV": 0.45, "near_atoms_angstrom": {"O162": [0.04, 0.48, -0.21], "C286": [0.74, 0.07, 0.78], "Si147": [0.1, 0.14, -1.92], "O205": [0.73, 0.83, 1.83], "Al175": [1.92, -1.59, 0.95], "C131": [-0.29, -1.62, -2.4], "H158": [-2.07, -2.14, -0.37], "C132": [-1.2, 1.33, -2.48], "O161": [1.29, -2.83, -0.19], "O164": [3.09, -0.47, -0.17], "C135": [1.81, 0.58, -2.49], "O159": [-3.01, 0.93, -0.22], "O215": [0.93, -1.62, 2.55], "O165": [2.36, 2.32, -0.29], "O156": [-1.04, 3.15, -0.22], "Si146": [1.03, -2.85, -1.83], "Al197": [-2.57, 2.52, 0.63], "Al265": [1.11, -0.01, 3.51], "Al217": [3.7, 1.2, 0.59], "O181": [3.02, -2.78], "Al269": [0.9, -3.34, 3.02], "O191": [3.75, 2.77, 1.52], "O202": [0.98, -4.59, 1.79], "Al201": [2.56, -4.29, 0.76], "O223": [4.72, 0.4], "O155": [5.27, 1.34, -0.31], "O275": [-0.57, -4.01, 3.96], "O230": [2.2, -3.29, 4.32], "Al177": [4.34, -2.8, 3.12]}}, "change of HSE06's formation energy in a cell of twice the area, eV": 0.07, "higher_forms_without_the_electronic_search": {"r²SCAN": [{"eV_higher": 0.05, "net_spin_moment_mu_B": 0, "new_bonds_angstrom": {"Si147–C286": 1.98, "O162–C286": 1.12, "Al175–O181": 1.84}, "broken_bonds_angstrom": {"Si147–O162": 3.06, "O162–Al175": 3.07, "O181–Al269": 2.59}}, {"eV_higher": 0.56, "net_spin_moment_mu_B": 0, "new_bonds_angstrom": {"O162–C286": 1.28, "Al175–O181": 1.81, "O205–C286": 1.36, "Al243–C286": 2.09}, "broken_bonds_angstrom": {"O162–Al175": 2.66, "O181–Al269": 2.55, "O187–Al243": 2.68}}, {"eV_higher": 0.61, "net_spin_moment_mu_B": 0, "new_bonds_angstrom": {"O162–C286": 1.3, "Al175–O181": 1.81, "Al197–C286": 2.03, "O205–C286": 1.29}, "broken_bonds_angstrom": {"O152–Al197": 3.15, "O159–Al221": 2.63, "O162–Al175": 2.58, "Al175–O205": 2.92, "O181–Al269": 2.45, "Al197–O238": 2.94, "O205–Al217": 2.94}}, {"eV_higher": 0.68, "net_spin_moment_mu_B": 0, "new_bonds_angstrom": {"O162–C286": 1.15, "Al175–O181": 1.83}, "broken_bonds_angstrom": {"O162–Al175": 2.82, "O181–Al269": 2.58}}]}}, {"charge": "+1", "formation_energy_eV": {"HSE06": 2.61, "HISS": 2.49, "r²SCAN": 2.97}, "in_HSE06": {"net_spin_moment_mu_B": 1, "atoms": [{"atom": "C286", "bonds_angstrom": {"O162": 1.169, "Si147": 1.961}, "bond_angles_degrees": [130.7], "iao_charge": 0.05}, {"atom": "O162", "bonds_angstrom": {"C286": 1.169}, "iao_charge": -0.21, "iao_charge_in_the_clean_stack": -0.92}, {"atom": "Si147", "bonds_angstrom": {"C131": 1.861, "C135": 1.861, "C132": 1.867, "C286": 1.961}, "bond_angles_degrees": [99.7, 108.3, 110.7, 111.4, 112.8, 113.1], "iao_charge": 1.05, "iao_charge_in_the_clean_stack": 1.3}, {"atom": "Al175", "bonds_angstrom": {"O215": 1.863, "O205": 1.887, "O164": 1.892, "O181": 1.937, "O161": 1.945}, "iao_charge": 1.23, "iao_charge_in_the_clean_stack": 1.33}, {"atom": "O181", "bonds_angstrom": {"Al177": 1.804, "Al201": 1.901, "Al175": 1.937}, "bond_angles_degrees": [97.3, 121.5, 140.3], "iao_charge_in_the_clean_stack": -0.9}, {"atom": "Al269", "bonds_angstrom": {"O215": 1.752, "O202": 1.766, "O230": 1.847}, "bond_angles_degrees": [97.1, 101.8, 104.5, 115.6, 118.2, 119.0], "iao_charge": 1.33, "iao_charge_in_the_clean_stack": 1.32}], "new_bonds_angstrom": {"Si147–C286": 1.96, "O162–C286": 1.17, "Al175–O181": 1.94}, "broken_bonds_angstrom": {"Si147–O162": 2.86, "O162–Al175": 3.03, "O181–Al269": 2.51}, "largest_move_of_a_host_atom_angstrom": {"within 5 Å": 1.34, "beyond": 0.21}, "hirshfeld_spins": {"C286": 0.35, "O162": 0.29, "Si147": 0.11, "Al175": 0.07}, "hyperfine_couplings_MHz": [{"atom": "Si147", "isotope": "Si-29", "isotropic": -149.5, "principal_values": [-191.0, -129.5, -127.8]}, {"atom": "C286", "isotope": "C-13", "isotropic": 72.1, "principal_values": [31.5, 33.8, 150.9]}, {"atom": "O162", "isotope": "O-17", "isotropic": -26.2, "principal_values": [-136.5, 28.9, 29.2]}, {"atom": "Al175", "isotope": "Al-27", "isotropic": 51.7, "principal_values": [44.4, 44.6, 66.3]}], "localised_orbitals": [{"eV": 0.13, "spin": "up", "filling": 1.0, "share_on_the_near_atoms": 0.92, "largest_shares": {"C286": 0.37, "O162": 0.24, "Si147": 0.1}}, {"eV": 2.67, "spin": "down", "filling": 0.0, "largest_shares": {"C286": 0.32, "O162": 0.23, "Si147": 0.12, "Al175": 0.06}}], "included_correction_for_periodic_images_eV": 0.11, "near_atoms_angstrom": {"C286": [0.09, -0.11, 0.0], "O162": [-0.68, 0.23, 0.8], "Si147": [0.08, 0.09, -1.95], "Al175": [1.91, -1.33, 1.02], "O205": [2.08, 0.36, 1.83], "C131": [-0.31, -1.66, -2.44], "H158": [-2.06, -2.14, -0.39], "O215": [0.76, -1.57, 2.47], "C132": [-1.23, 1.31, -2.48], "O161": [1.33, -2.77, -0.16], "O164": [3.05, -0.5, -0.23], "C135": [1.79, 0.58, -2.5], "O156": [-1.09, 3.01, -0.23], "O159": [-3.12, 0.91, -0.24], "O165": [2.24, 2.36, -0.27], "Si146": [1.03, -2.84, -1.8], "Al197": [-2.6, 2.48, 0.64], "O181": [3.02, -2.65, 1.9], "Al269": [0.85, -3.24, 3.02], "Al201": [2.56, -4.13, 0.79], "O202": [0.98, -4.51, 1.8], "O275": [-0.6, -3.96, 3.96], "O230": [2.17, -3.23, 4.31], "Al177": [4.35, -2.76, 3.11]}}, "change of HSE06's formation energy in a cell of twice the area, eV": 0.03, "higher_forms_without_the_electronic_search": {"r²SCAN": [{"eV_higher": 0.48, "net_spin_moment_mu_B": 1, "new_bonds_angstrom": {"Si147–C286": 1.91, "O162–C286": 1.18, "Al175–O181": 1.86}, "broken_bonds_angstrom": {"Si147–O162": 2.87, "O162–Al175": 3.01, "O181–Al269": 2.57}}, {"net_spin_moment_mu_B": 1, "new_bonds_angstrom": {"O162–C286": 1.38, "Al175–O181": 1.85, "O205–C286": 1.47, "Al243–C286": 1.97}, "broken_bonds_angstrom": {"O162–Al175": 2.45, "O181–Al269": 2.55, "O187–Al243": 2.86}}, {"eV_higher": 0.74, "net_spin_moment_mu_B": 1, "new_bonds_angstrom": {"O215–C286": 1.24}, "broken_bonds_angstrom": {"Al175–O215": 2.37, "O215–Al265": 3.1}}, {"eV_higher": 1.12, "net_spin_moment_mu_B": 1, "new_bonds_angstrom": {"O162–C286": 1.39, "Al175–O181": 1.86, "Al175–C286": 2.1, "O205–Al243": 1.94, "O205–C286": 1.37, "O211–Al253": 2.15, "Al217–C286": 2.31}, "broken_bonds_angstrom": {"O159–Al221": 2.56, "O162–Al175": 2.8, "Al175–O205": 3.03, "O181–Al269": 2.5, "O205–Al217": 3.09}}, {"eV_higher": 1.19, "net_spin_moment_mu_B": 1, "new_bonds_angstrom": {"O162–C286": 1.13, "Al175–O181": 1.85, "Al265–C286": 2.22}, "broken_bonds_angstrom": {"Si147–O162": 3.34, "O162–Al175": 3.41, "O181–Al269": 2.61}}, {"eV_higher": 1.24, "net_spin_moment_mu_B": 1, "new_bonds_angstrom": {"O162–C286": 1.25, "O211–Al253": 2.06}, "broken_bonds_angstrom": {"O162–Al175": 2.58, "O181–Al269": 2.56}}, {"eV_higher": 1.37, "net_spin_moment_mu_B": 1, "new_bonds_angstrom": {"Al175–C286": 2.22, "O205–Al243": 2.03, "O205–C286": 1.22, "Al217–C286": 2.04}, "broken_bonds_angstrom": {"Al175–O205": 2.85, "O205–Al217": 3.17}}, {"eV_higher": 1.52, "net_spin_moment_mu_B": 1, "new_bonds_angstrom": {"O196–C286": 1.23, "O211–Al253": 2.14, "Al281–C286": 2.06}, "broken_bonds_angstrom": {"Al185–O196": 2.6, "O196–Al281": 2.92, "O204–Al233": 2.43}}, {"eV_higher": 2.4, "net_spin_moment_mu_B": 1, "new_bonds_angstrom": {"Al197–O278": 2.07, "Al197–C286": 2.22, "O211–C286": 1.21, "Al243–C286": 2.1}, "broken_bonds_angstrom": {"Al197–O211": 2.89, "O211–Al243": 2.95, "Al248–O278": 2.4}}]}}, {"charge": "0", "formation_energy_eV": {"HSE06": 4.19, "HISS": 4.23, "r²SCAN": 4.23}, "in_HSE06": {"net_spin_moment_mu_B": 0, "atoms": [{"atom": "C286", "bonds_angstrom": {"O162": 1.25, "Si147": 1.926, "Al175": 2.009}, "bond_angles_degrees": [115.7, 116.8, 127.5], "iao_charge": -0.12}, {"atom": "Si147", "bonds_angstrom": {"C132": 1.864, "C135": 1.891, "C286": 1.926}, "bond_angles_degrees": [102.5, 108.3, 109.1, 112.0, 112.3, 112.3], "iao_charge": 1.01, "iao_charge_in_the_clean_stack": 1.3}, {"atom": "O162", "bonds_angstrom": {"C286": 1.25, "Al197": 1.902}, "bond_angles_degrees": [135.7], "iao_charge": -0.39, "iao_charge_in_the_clean_stack": -0.92}, {"atom": "O152", "bonds_angstrom": {"Si137": 1.626, "Al268": 1.827}, "bond_angles_degrees": [130.3], "iao_charge": -0.9, "iao_charge_in_the_clean_stack": -0.85}, {"atom": "Al197", "bonds_angstrom": {"O156": 1.789, "O159": 1.818, "O211": 1.872, "O162": 1.902, "O238": 2.098}, "iao_charge": 1.32, "iao_charge_in_the_clean_stack": 1.3}, {"atom": "Al175", "bonds_angstrom": {"O215": 1.833, "O161": 1.892, "O205": 1.911, "O164": 1.916, "C286": 2.009}, "iao_charge": 1.22, "iao_charge_in_the_clean_stack": 1.33}], "new_bonds_angstrom": {"Si147–C286": 1.93, "O162–Al197": 1.9, "O162–C286": 1.25, "Al175–C286": 2.01}, "broken_bonds_angstrom": {"Si147–O162": 2.86, "O152–Al197": 2.93, "O162–Al175": 2.79}, "largest_move_of_a_host_atom_angstrom": {"within 5 Å": 1.5, "beyond": 0.27}, "localised_orbitals": [{"eV": 0.09, "spin": "both", "filling": 1.0, "share_on_the_near_atoms": 0.91, "largest_shares": {"C286": 0.34, "O162": 0.22, "Si147": 0.09, "Al175": 0.07}}, {"eV": 3.25, "spin": "both", "filling": 0.0, "share_on_the_near_atoms": 0.89, "largest_shares": {"C286": 0.48, "O162": 0.2}}], "included_correction_for_periodic_images_eV": 0.0, "near_atoms_angstrom": {"C286": [0.0, 0.0, 0.0], "O162": [-0.8, 0.52, 0.8], "Si147": [0.0, 0.15, -1.92], "Al175": [1.49, -1.06, 0.82], "O205": [2.02, 0.48, 1.82], "O161": [1.21, -2.65, -0.17], "Al197": [-2.13, 0.72], "C131": [-0.36, -1.61, -2.47], "H158": [-2.1, -2.09, -0.42], "O164": [2.98, -0.46, -0.23], "O215": [0.9, -1.57, 2.48], "C135": [1.74, 0.62, -2.5], "C132": [-1.29, 1.35, -2.53], "O156": [-1.12, 2.99, -0.26], "O159": [-3.13, 0.77, -0.31], "O165": [2.24, 2.37, -0.28], "Si146": [0.98, -2.79, -1.8], "O211": [-1.63, 2.25, 2.48], "O238": [-3.92, 1.61], "O152": [-3.69, 4.17, -0.24], "Si137": [-3.77, 3.9, -1.84], "Al268": [-2.71, -5.44, 0.68]}}, "change of HSE06's formation energy in a cell of twice the area, eV": 0.02, "higher_forms_without_the_electronic_search": {"r²SCAN": [{"eV_higher": 0.64, "net_spin_moment_mu_B": 0, "new_bonds_angstrom": {"Al197–O278": 2.05, "O199–C286": 1.31, "Al221–C286": 1.93, "Al281–C286": 2.07}, "broken_bonds_angstrom": {"O154–Al221": 2.55, "O199–Al221": 2.93}}, {"net_spin_moment_mu_B": 2, "new_bonds_angstrom": {"O196–C286": 1.37, "O211–Al253": 2.04, "Al281–C286": 1.95}, "broken_bonds_angstrom": {"O196–Al281": 2.85}}, {"eV_higher": 1.13, "net_spin_moment_mu_B": 0, "new_bonds_angstrom": {"O196–C286": 1.34, "O211–Al253": 2.05, "Al281–C286": 2.08}, "broken_bonds_angstrom": {"O159–Al221": 2.69, "O196–Al281": 2.74, "Al197–O238": 2.46, "O204–Al233": 2.53}}, {"eV_higher": 1.49, "net_spin_moment_mu_B": 0, "new_bonds_angstrom": {"Al197–C286": 2.03, "O211–C286": 1.29, "Al243–C286": 2.0}, "broken_bonds_angstrom": {"Al197–O211": 2.81, "O211–Al243": 2.75}}, {"net_spin_moment_mu_B": 0, "new_bonds_angstrom": {"O205–C286": 1.29, "Al243–C286": 1.99, "Al265–C286": 1.93}, "broken_bonds_angstrom": {"O205–Al265": 2.39}}, {"eV_higher": 1.8, "net_spin_moment_mu_B": 0, "new_bonds_angstrom": {"O162–C286": 1.48, "Al177–O230": 2.27, "Al186–O272": 2.05, "Al243–C286": 1.9, "Al265–C286": 2.16}, "broken_bonds_angstrom": {"O162–Al175": 2.34, "O181–Al269": 2.59, "O187–Al243": 2.91}}, {"eV_higher": 1.9, "net_spin_moment_mu_B": 0, "new_bonds_angstrom": {"O162–C286": 1.51, "Al175–O181": 1.89, "Al175–C286": 2.0, "O205–Al243": 1.85, "O205–C286": 1.44, "O211–Al253": 2.13, "Al217–C286": 2.02}, "broken_bonds_angstrom": {"O159–Al221": 2.68, "O162–Al175": 2.71, "Al175–O205": 2.95, "O181–Al269": 2.51, "Al197–O238": 2.35, "O205–Al217": 2.98}}, {"eV_higher": 2.05, "net_spin_moment_mu_B": 0, "new_bonds_angstrom": {"O162–C286": 1.32, "Al175–O181": 1.89, "Al186–O272": 2.1, "Al197–C286": 2.04, "O211–Al253": 2.02}, "broken_bonds_angstrom": {"O152–Al197": 3.06, "O162–Al175": 2.52, "O181–Al269": 2.55}}]}}, {"charge": "−1", "formation_energy_eV": {"HSE06": 6.84, "HISS": 7.13, "r²SCAN": 6.45}, "in_HSE06": {"net_spin_moment_mu_B": 1, "atoms": [{"atom": "C286", "bonds_angstrom": {"O199": 1.407, "Al221": 1.894, "Al281": 2.035, "Al185": 2.054}, "bond_angles_degrees": [61.0, 75.6, 96.6, 127.1, 128.9, 130.4], "iao_charge": -0.54}, {"atom": "O154", "bonds_angstrom": {"Si139": 1.638, "Al274": 1.895}, "bond_angles_degrees": [138.9], "iao_charge_in_the_clean_stack": -0.85}, {"atom": "Al221", "bonds_angstrom": {"O155": 1.84, "C286": 1.894, "O238": 1.894, "O223": 1.985, "O159": 2.026}, "iao_charge": 1.14, "iao_charge_in_the_clean_stack": 1.28}, {"atom": "O157", "bonds_angstrom": {"Si142": 1.63, "Al248": 1.803}, "bond_angles_degrees": [128.3], "iao_charge": -0.89, "iao_charge_in_the_clean_stack": -0.86}, {"atom": "Al268", "bonds_angstrom": {"O257": 1.827, "O278": 1.844, "O152": 1.877, "O153": 1.916, "O226": 1.946}, "iao_charge": 1.3, "iao_charge_in_the_clean_stack": 1.31}, {"atom": "O199", "bonds_angstrom": {"C286": 1.407, "Al274": 1.834, "Al185": 1.844}, "bond_angles_degrees": [77.1, 126.6, 127.7], "iao_charge": -0.57, "iao_charge_in_the_clean_stack": -0.89}, {"atom": "Al248", "bonds_angstrom": {"O157": 1.803, "O202": 1.874, "O285": 1.9, "O160": 1.907, "O156": 2.27}, "iao_charge": 1.31, "iao_charge_in_the_clean_stack": 1.31}, {"atom": "O278", "bonds_angstrom": {"Al253": 1.757, "Al268": 1.844, "Al197": 1.97}, "bond_angles_degrees": [98.2, 106.8, 120.5]}], "new_bonds_angstrom": {"Al185–C286": 2.05, "Al197–O278": 1.97, "O199–C286": 1.41, "Al221–C286": 1.89, "O226–Al268": 1.95, "Al281–C286": 2.03}, "broken_bonds_angstrom": {"O154–Al221": 2.57, "O157–Al268": 2.53, "O199–Al221": 3.0, "Al248–O278": 2.37}, "largest_move_of_a_host_atom_angstrom": {"within 5 Å": 0.74}, "hirshfeld_spins": {"C286": 0.58, "O199": 0.14}, "hyperfine_couplings_MHz": [{"atom": "C286", "isotope": "C-13", "isotropic": 102.0, "principal_values": [31.2, 35.8, 239.1]}, {"atom": "O199", "isotope": "O-17", "isotropic": -15.2, "principal_values": [-61.9, 7.0, 9.3]}, {"atom": "Al221", "isotope": "Al-27", "isotropic": -46.1, "principal_values": [-50.8, -47.3, -40.2]}, {"atom": "Al281", "isotope": "Al-27", "isotropic": -37.3, "principal_values": [-38.7, -37.9, -35.4]}], "localised_orbitals": [{"eV": 0.7, "spin": "up", "filling": 1.0, "share_on_the_near_atoms": 0.95, "largest_shares": {"C286": 0.48, "O199": 0.12, "Al221": 0.09}}, {"eV": 0.99, "spin": "down", "filling": 1.0, "share_on_the_near_atoms": 0.96, "largest_shares": {"C286": 0.48, "O199": 0.11, "Al221": 0.1}}, {"eV": 1.43, "spin": "up", "filling": 1.0, "share_on_the_near_atoms": 0.96, "largest_shares": {"C286": 0.59, "O199": 0.17}}], "included_correction_for_periodic_images_eV": 0.13, "near_atoms_angstrom": {"O162": [0.13, -0.06, -0.25], "Al175": [1.33, -0.89, 0.73], "Si147": [0.09, 0.07, -1.84], "O205": [1.9, 0.59, 1.79], "O161": [1.25, -2.64, -0.17], "O215": [0.82, -1.49, 2.41], "H158": [-2.01, -2.17, -0.38], "O164": [2.96, -0.41, -0.21], "C131": [-0.32, -1.65, -2.49], "C132": [-1.19, 1.32, -2.47], "C135": [1.79, 0.59, -2.52], "O159": [-3.05, 1.2, -0.28], "O165": [2.29, 2.41, -0.31], "O156": [-1.0, 3.19, -0.23], "Si146": [1.0, -2.81, -1.8], "Al197": [-2.52, 2.71, 0.73], "C286": [-3.5, -0.41, 1.83], "O285": [0.7, 3.79, 1.74], "O199": [-3.41, -1.8, 2.01], "Al281": [-2.98, 1.07, 3.12], "Al221": [-4.69, 0.63, 0.78], "O202": [0.91, -4.56, 1.7], "O238": [-4.11, 2.14, 1.76], "Al248": [-0.3, 5.09, 0.79], "O154": [-4.89, -1.75, -0.18], "O223": [4.8, 0.72, 1.93], "O278": [-2.36, 4.39, 1.75], "O160": [1.24, 5.14, -0.32], "O157": [-1.12, -5.19, -0.24], "Al274": [-4.27, -3.09, 1.01], "O152": [-3.68, 3.9, -0.29], "O155": [5.18, 1.45, -0.31], "Al185": [-3.86, -1.2, 3.69], "Si139": [-5.01, -1.5, -1.79], "Si142": [-1.17, -5.09, -1.86], "O257": [-3.02, -4.26, 1.93], "Al253": [-2.46, 3.97, 3.45], "O153": [-4.12, -4.48, -0.23], "Al268": [-3.72, 5.33, 0.93], "O226": [-5.24, 4.56, 1.86]}}, "change of HSE06's formation energy in a cell of twice the area, eV": -0.13, "higher_forms_without_the_electronic_search": {"HSE06": [{"eV_higher": 0.19, "net_spin_moment_mu_B": 1, "new_bonds_angstrom": {"Al186–O272": 2.03, "O196–C286": 1.48, "O211–Al253": 2.01, "Al265–C286": 2.12, "Al281–C286": 1.97}, "broken_bonds_angstrom": {"O155–Al217": 2.46, "O159–Al221": 2.71, "O196–Al281": 2.76, "Al197–O238": 2.42, "O204–Al233": 2.34, "Al265–O272": 2.59}}], "r²SCAN": [{"eV_higher": 0.09, "net_spin_moment_mu_B": 1, "new_bonds_angstrom": {"Al186–O272": 2.05, "O196–C286": 1.5, "O211–Al253": 2.0, "Al265–C286": 2.12, "Al281–C286": 1.97}, "broken_bonds_angstrom": {"O155–Al217": 2.45, "O159–Al221": 2.57, "O196–Al281": 2.77, "O204–Al233": 2.38, "Al265–O272": 2.53}}, {"eV_higher": 0.37, "net_spin_moment_mu_B": 1, "new_bonds_angstrom": {"O162–Al197": 1.82, "Al186–O272": 2.25, "O211–C286": 1.43, "Al243–C286": 1.97, "Al253–C286": 2.14}, "broken_bonds_angstrom": {"O152–Al197": 3.91, "O159–Al221": 2.83, "Al197–O238": 3.65, "O211–Al281": 2.96}}, {"eV_higher": 0.53, "net_spin_moment_mu_B": 1, "new_bonds_angstrom": {"O162–Al197": 1.85, "Al197–C286": 2.1, "O211–C286": 1.47, "Al243–C286": 1.93, "Al253–C286": 2.16, "Al281–C286": 2.03}, "broken_bonds_angstrom": {"O152–Al197": 3.81, "O159–Al221": 2.72, "O196–Al281": 2.68, "Al197–O238": 3.4, "O211–Al243": 3.02}}, {"eV_higher": 0.58, "net_spin_moment_mu_B": 1, "new_bonds_angstrom": {"Al197–C286": 1.96, "O211–C286": 1.39, "Al243–C286": 1.94, "Al253–C286": 2.21}, "broken_bonds_angstrom": {"O159–Al221": 2.67, "Al197–O211": 2.8, "Al197–O238": 2.48, "O211–Al243": 2.7}}]}}, {"charge": "−2", "formation_energy_eV": {"HSE06": 8.62, "HISS": 9.2, "r²SCAN": 8.0}, "in_HSE06": {"net_spin_moment_mu_B": 0, "atoms": [{"atom": "C286", "bonds_angstrom": {"O211": 1.505, "Al197": 1.944, "Al243": 1.983, "Al281": 2.006}, "bond_angles_degrees": [92.5, 101.4, 109.1, 110.3, 111.4, 129.5], "iao_charge": -0.78}, {"atom": "O152", "bonds_angstrom": {"Si137": 1.605, "Al268": 1.772}, "bond_angles_degrees": [133.9], "iao_charge": -0.91, "iao_charge_in_the_clean_stack": -0.85}, {"atom": "Al197", "bonds_angstrom": {"O159": 1.782, "O156": 1.816, "O162": 1.884, "C286": 1.944}, "bond_angles_degrees": [97.7, 105.4, 107.0, 113.0, 115.2, 117.0], "iao_charge": 1.21, "iao_charge_in_the_clean_stack": 1.3}, {"atom": "O154", "bonds_angstrom": {"Si139": 1.614, "Al221": 1.784}, "bond_angles_degrees": [134.5], "iao_charge": -0.89, "iao_charge_in_the_clean_stack": -0.85}, {"atom": "Al274", "bonds_angstrom": {"O199": 1.795, "O189": 1.812, "O153": 1.818, "O257": 1.818}, "bond_angles_degrees": [84.7, 96.7, 104.5, 105.4, 108.3, 145.6], "iao_charge": 1.37, "iao_charge_in_the_clean_stack": 1.34}, {"atom": "O159", "bonds_angstrom": {"Si144": 1.612, "Al197": 1.782}, "bond_angles_degrees": [122.2], "iao_charge": -0.9, "iao_charge_in_the_clean_stack": -0.86}, {"atom": "Al221", "bonds_angstrom": {"O154": 1.784, "O223": 1.809, "O238": 1.84, "O199": 1.984, "O155": 2.053}, "iao_charge": 1.31, "iao_charge_in_the_clean_stack": 1.28}, {"atom": "O211", "bonds_angstrom": {"C286": 1.505, "Al254": 1.784, "Al265": 1.837}, "bond_angles_degrees": [97.3, 118.1, 133.1], "iao_charge": -0.65}], "new_bonds_angstrom": {"O170–Al244": 2.18, "Al176–O282": 2.24, "O178–Al251": 2.25, "Al197–C286": 1.94, "O211–Al265": 1.84, "O211–C286": 1.5, "Al243–C286": 1.98, "Al281–C286": 2.01}, "broken_bonds_angstrom": {"O152–Al197": 3.83, "O154–Al274": 2.56, "O159–Al221": 2.82, "Al197–O211": 2.86, "Al197–O238": 3.38, "O211–Al243": 2.54, "O211–Al281": 2.73, "O220–Al254": 2.96}, "largest_move_of_a_host_atom_angstrom": {"within 5 Å": 2.26, "beyond": 0.87}, "localised_orbitals": [{"eV": 0.24, "spin": "both", "filling": 1.0, "share_on_the_near_atoms": 0.96, "largest_shares": {"C286": 0.43, "O211": 0.17, "Al281": 0.11}}, {"eV": 0.61, "spin": "both", "filling": 1.0, "share_on_the_near_atoms": 0.94, "largest_shares": {"C286": 0.4, "O211": 0.24, "Al197": 0.1, "Al243": 0.07}}], "included_correction_for_periodic_images_eV": 0.38, "near_atoms_angstrom": {"O162": [0.03, 0.17, -0.28], "Al175": [1.31, -0.9, 0.68], "Al197": [-1.17, 1.41, 0.47], "Si147": [0.08, 0.15, -1.95], "O205": [1.84, 0.6, 1.67], "O161": [1.02, -2.44, -0.27], "O159": [-2.65, 0.8, -0.31], "O164": [2.88, -0.45, -0.31], "H158": [-2.03, -2.07, -0.44], "C131": [-0.34, -1.57, -2.56], "O215": [1.05, -1.63, 2.33], "C286": [-1.24, 1.51, 2.41], "O211": [-0.48, 0.38, 3.05], "O156": [-0.77, 3.0, -0.31], "C132": [-1.18, 1.37, -2.58], "C135": [0.64, -2.57], "O165": [2.28, 2.4, -0.34], "Si146": [0.97, -2.73, -1.86], "Al265": [1.31, 0.06, 3.3], "Si144": [-2.87, 0.86, -1.91], "Al243": [0.04, 2.87, 3.07], "Al281": [-3.11, 1.11, 3.02], "Al254": [-1.04, -0.22, 4.63], "O199": [-4.12, -1.52, 1.89], "O238": [-4.33, 1.45, 1.7], "O223": [4.53, 0.11], "Al221": [-5.05, -0.05, 0.93], "O155": [5.05, 1.29, -0.27], "O154": [-5.05, -1.34, -0.31], "O257": [-2.82, -4.14, 1.92], "Al274": [-4.21, -3.19, 1.25], "Si139": [-5.05, -1.35, -1.93], "O152": [-3.7, 4.18, -0.27], "Si137": [-3.73, 3.89, -1.85], "O153": [-4.0, -4.25, -0.22], "Al268": [-3.09, 5.52], "O189": [5.58, -4.01, 2.21]}}, "change of HSE06's formation energy in a cell of twice the area, eV": 0.04, "higher_forms_without_the_electronic_search": {"r²SCAN": [{"eV_higher": 0.2, "net_spin_moment_mu_B": 0, "new_bonds_angstrom": {"O162–Al197": 1.9, "Al197–C286": 1.93, "O211–Al254": 1.83, "O211–C286": 1.61, "Al243–C286": 1.93, "Al253–C286": 2.37, "Al281–C286": 1.98}, "broken_bonds_angstrom": {"O152–Al197": 3.75, "O159–Al221": 2.8, "O196–Al281": 3.18, "Al197–O211": 2.9, "Al197–O238": 3.41, "O211–Al243": 2.89, "O220–Al254": 2.95}}, {"eV_higher": 0.51, "net_spin_moment_mu_B": 0, "new_bonds_angstrom": {"O162–Al197": 1.94, "Al197–C286": 1.92, "O211–C286": 1.59, "Al243–C286": 1.92, "Al253–C286": 2.22, "Al281–C286": 1.99}, "broken_bonds_angstrom": {"O152–Al197": 3.7, "O159–Al221": 2.81, "O196–Al281": 3.12, "Al197–O211": 2.82, "Al197–O238": 3.39, "O211–Al243": 2.84}}, {"eV_higher": 0.81, "net_spin_moment_mu_B": 0, "new_bonds_angstrom": {"O162–Al197": 1.9, "Al197–C286": 1.92, "O211–Al253": 1.82, "O211–C286": 1.73, "Al243–C286": 1.98, "Al281–C286": 1.91}, "broken_bonds_angstrom": {"O152–Al197": 3.9, "O159–Al221": 2.67, "O196–Al281": 2.91, "Al197–O238": 3.37}}, {"eV_higher": 0.97, "net_spin_moment_mu_B": 0, "new_bonds_angstrom": {"Al197–C286": 1.91, "Al234–O242": 2.05, "Al243–C286": 1.92, "O250–Al277": 2.24, "Al253–C286": 2.04, "Al281–C286": 1.99}, "broken_bonds_angstrom": {"O159–Al221": 2.68, "O196–Al281": 3.0, "Al197–O211": 2.94, "Al197–O238": 2.63, "O211–Al243": 2.71}}, {"eV_higher": 1.21, "net_spin_moment_mu_B": 0, "new_bonds_angstrom": {"Al186–O272": 2.05, "O196–C286": 1.68, "O211–Al253": 2.0, "Al254–C286": 1.98, "Al265–C286": 2.02, "Al281–C286": 1.92}, "broken_bonds_angstrom": {"O155–Al217": 2.49, "O196–Al281": 2.93, "O204–Al233": 2.32, "Al265–O272": 2.68}}, {"net_spin_moment_mu_B": 0, "new_bonds_angstrom": {"Al185–C286": 1.94, "Al197–O278": 1.99, "O199–C286": 1.5, "Al221–C286": 1.86, "O226–Al268": 1.93, "Al281–C286": 1.95}, "broken_bonds_angstrom": {"O154–Al221": 2.53, "O157–Al268": 2.55, "O199–Al221": 3.04}}]}}], "to_add_to_HSE06's_formation_energies_eV": {"with C from 4H-SiC that is in equilibrium with the element Si": 0.55}, "agreement_of_the_functionals": {"formation_energies_of_one_sign": "5 of 5"}, "run_times": ["r²SCAN relaxation in our DFT code, 45 runs (285 to 286 atoms): 49 to 1,810 s each on 16 vCPUs (AMD EPYC, AMD EPYC 9755, Intel Xeon, Intel Xeon 6975P-C).", "search of the defect's forms with the learned potential PET-MAD, 2 runs (286 atoms): 1,138 to 1,282 s each on 16 vCPUs (Intel Xeon).", "r²SCAN single point with a search for lower states in our DFT code, 11 runs (285 to 286 atoms): 80 to 863 s each on 16 vCPUs (AMD EPYC, AMD EPYC 9755, Intel Xeon, Intel Xeon 6975P-C).", "r²SCAN rough single points on the proposed forms in our DFT code, 8 runs (286 atoms): 85 to 270 s each on 16 vCPUs (AMD EPYC, AMD EPYC 9755, Intel Xeon).", "relaxations with a learned potential, and not DFT, 10 runs (286 atoms): 12 to 26 s each on one shared H100.", "r²SCAN relaxation in our DFT code, 15 runs (285 to 286 atoms): 10 to 22 s each on one H100.", "HSE06 relaxation in our DFT code, 7 runs (285 to 286 atoms): 221 to 1,214 s each on 16 vCPUs (AMD EPYC, Intel Xeon).", "HSE06 single point with a search for lower states in our DFT code (285 atoms): 33 s on one H200.", "HSE06 single point with a search for lower states in our DFT code, 5 runs (286 atoms): 396 to 2,416 s each on 32 vCPUs (AMD EPYC, Intel Xeon).", "HISS single point with a search for lower states in our DFT code, 5 runs (286 atoms): 43 to 84 s each on one H100.", "HISS single point with a search for lower states in our DFT code (285 atoms): 75 s on one H200.", "TASK single point with a search for lower states in our DFT code, 5 runs (286 atoms): 11 to 18 s each on one H100.", "TASK single point with a search for lower states in our DFT code (285 atoms): 85 s on 16 vCPUs (AMD EPYC).", "HSE06 single point with a search for lower states in our DFT code, 6 runs (286 atoms): 41 to 94 s each on one H100.", "HSE06 relaxation in our DFT code, 6 runs (570 to 571 atoms): 29 to 68 s each on one H100."]}